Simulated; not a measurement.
{"formula": "Sr4NbVO8", "space_group": "Cmmm", "property": "relaxed structure and formation energy", "method": {"name": "r²SCAN+U (U = 1 eV on V)", "program": "dft", "known_error": "On oxides and halides with a U in our tests, it missed measured formation enthalpies by 0.03 eV per atom and volumes by 1% on average. Its competing phases and elements may have used one too. Put on one zero, their energies agreed within 0.13 meV per atom in nine of ten, but about one magnetic run in fifty ended in another state."}, "notes": ["A learned potential took the relaxation's first steps, and DFT finished it. No distortion of lower symmetry was looked for, except any that an order of spins or orbitals brings, so the crystal may be unstable against one.", "The hull is built from a list of measured and predicted phases of these elements, in the same method. Most of those were relaxed by a learned potential and then loosely by DFT, which in a few left the potential's cell as it was.", "The energies of the metals with a U, and of O₂, F₂ and Cl₂, each have a shift that is fitted to measured formation enthalpies.", "A label such as Sr1 counts that element's sites, in the structure's order.", "The formation energy is relative to fcc Sr (ferromagnetic in r²SCAN, unlike the real metal; the moments lower that metal by about 8 meV per Sr atom), bcc Nb, V's fitted energy and O₂'s fitted energy.", "Our list of phases has no other structure of this formula, so none was compared.", "Its gap is called direct or indirect in the zone of the magnetic cell, which is twice as large as the crystal's primitive cell and folds its bands.", "In our tests on oxides, the gap in r²SCAN with a U missed measured ones by 0.5 eV on average, and was about as often too wide as too narrow.", "r²SCAN+U can choose the wrong magnetic order, or give one to a crystal that really has none."], "caution": "Some of these results are doubtful; see the notes after them.", "structure": {"cell": {"a": 5.606, "b": 12.609, "c": 5.566}, "sites": [["Sr", "4i", 0, 0.3563, 0], ["Sr", "4j", 0, 0.1474, 0.5], ["Nb", "2a", 0, 0, 0], ["V", "2c", 0.5, 0, 0.5], ["O", "4i", 0, 0.1607, 0], ["O", "4j", 0, 0.3401, 0.5], ["O", "8o", 0.248, 0, 0.248]], "relaxed_in": "r²SCAN+U (U = 1 eV on V)", "before_relaxation": {"source": "a guess, made by putting other elements into another crystal's structure, and relaxing or resizing it with learned potentials", "space_group": "Cmmm", "cell": {"a": 5.613, "b": 12.591, "c": 5.604}, "sites": [["Sr", "4i", 0, 0.3562, 0], ["Sr", "4j", 0, 0.1472, 0.5], ["Nb", "2a", 0, 0, 0], ["V", "2c", 0.5, 0, 0.5], ["O", "4i", 0, 0.1622, 0], ["O", "4j", 0, 0.3404, 0.5], ["O", "8o", 0.2505, 0, 0.2501]]}}, "values": {"formation_energy_eV_per_atom": -3.152, "energy_above_hull_meV_per_atom": 0, "band_gap_eV": 1.12, "gap_is_direct": false, "least_direct_gap_eV": 1.25, "density_g_per_cm3": 5.25, "volume_Å3_per_atom": 14.05, "magnetic_order": "antiferromagnetic", "kind_of_order_is_decided_in_this_method": true, "net_moment_μB_per_formula_unit": 0.0, "dimensions_of_bonding": 3, "is_polar": false, "nearest_neighbours_Å": {"Nb–O": 1.96, "V–O": 1.99, "Sr–O": 2.43}, "neighbours": {"Sr1 and Sr2": "9 O at 2.43 to 2.81 Å", "Nb": "6 O (4 at 1.96 and 2 at 2.03 Å) [NbO₆ octahedron]", "V": "6 O (4 at 1.99 and 2 at 2.02 Å) [VO₆ octahedron]", "O1": "1 Nb at 2.03 Å and 5 Sr (1 at 2.47, 2 at 2.79 and 2 at 2.81 Å)", "O2": "1 V at 2.02 Å and 5 Sr (1 at 2.43, 2 at 2.79 and 2 at 2.81 Å)", "O3": "1 Nb at 1.96 Å, 1 V at 1.99 Å (Nb–O–V 180°) and 4 Sr (2 at 2.68 and 2 at 2.71 Å)"}, "shortest_distances_of_other_pairs_Å": {"Sr–V": 3.32, "Sr–Nb": 3.34, "Sr–Sr": 3.62, "Nb–V": 3.95}, "lowest_mixture_of_other_formulas": [{"formula": "Sr2NbVO6", "space_group": "P2_1/c", "share_of_atoms": 0.714, "formation_energy_eV_per_atom": -3.176, "structure_is_from": "Alexandria"}, {"formula": "SrO", "space_group": "Fm-3m", "share_of_atoms": 0.286, "formation_energy_eV_per_atom": -3.05, "structure_is_from": "the Materials Project"}], "energy_above_that_mixture_meV_per_atom": -12}, "notes_on_the_results": {"notes": ["Through its 9 O, Sr1 shares faces with 5 Sr, 2 Nb and 2 V, edges with 4 Sr, and corners with 8 Sr and 1 Nb. Through its 9 O, Sr2 shares faces with 5 Sr, 2 Nb and 2 V, edges with 4 Sr, and corners with 8 Sr and 1 V. Through its 6 O, Nb shares faces with 8 Sr, and corners with 2 Sr and 4 V. Through its 6 O, V shares faces with 8 Sr, and corners with 2 Sr and 4 Nb.", "The relaxed crystal is itself among the listed phases, one built by analogy with a form of Sr₄CoNbO₈.", "Occupations of the d shells' natural orbitals, out of 1 for each spin, with U = 1 eV on V: V, majority 0.96, 0.94, 0.28, 0.23, 0.16 and minority 0.24, 0.21, 0.12, 0.10, 0.09.", "The electrons with a U may settle in several states, and this is the lowest that a search found in this cell."]}, "run_times": {"relaxation_and_ground_state": ["The learned potential PET-OMat, first guess at the structure, which DFT may not use (14 atoms): 7 s on 4 vCPUs (AMD EPYC).", "r²SCAN+U single point, 10 runs: from 6 s (14 atoms, 64 k-points, light settings) to 33 s (28 atoms, 32 k-points, spin-polarised, light settings) on 4 vCPUs (AMD EPYC), summing to 2.4 min.", "r²SCAN+U single point, 7 runs (spin-polarised): from 11 s (28 atoms, 48 k-points, light settings) to 28 s (28 atoms, 120 k-points) on 16 vCPUs (AMD EPYC), summing to 1.7 min.", "r²SCAN+U search for the lowest filling of the orbitals, 2 runs (spin-polarised, light settings): 11 s (28 atoms, 12 k-points) and 42 s (14 atoms, 3×3×3 k-mesh) on 4 vCPUs (AMD EPYC).", "r²SCAN+U relaxation, 2 runs (spin-polarised, 5 steps): 14 s (14 atoms, 96 k-points) and 15 s (28 atoms, 24 k-points) on 16 vCPUs (AMD EPYC).", "r²SCAN+U single point with band energies, 2 runs (28 atoms, 120 k-points, spin-polarised): 36 s (bands at 31 k-points) and 53 s (bands at 81 k-points) on 16 vCPUs (AMD EPYC).", "Together these used 73 vCPU-minutes."]}}